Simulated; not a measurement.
{"formula": "Co3CuAl4", "space_group": "P4/mmm", "property": "altermagnetism and spin splitting", "method": {"name": "r²SCAN", "program": "dft", "known_error": "Its classing of a given order agreed with a second analysis for all 137 antiferromagnets in our tests, so it is as sure as the calculated order and structure."}, "notes": ["The remaining notes are on the crystal's structure and ground state.", "r²SCAN puts the magnetic metals Cr, Fe and Co too low in energy beside many of their compounds, so one that has been made can seem unstable, most of all where that element is among its competing phases.", "r²SCAN can give a metal moments that are too large, or that the real one lacks, and can choose the wrong order."], "caution": "The crystal's structure or ground state is in some doubt; see the notes after the results.", "values": {"is_altermagnet": false, "largest_spin_moment_within_a_sphere_μB": 0.68}, "structure": {"cell": {"a": 2.841, "c": 11.66}, "sites": [["Co", "1a", 0, 0, 0], ["Co", "2g", 0, 0, 0.2448], ["Cu", "1b", 0, 0, 0.5], ["Al", "2h", 0.5, 0.5, 0.1215], ["Al", "2h", 0.5, 0.5, 0.3637]], "relaxed_in": "r²SCAN", "starting_structure": "a calculated one from the Alexandria database"}, "ground_state": {"method": "r²SCAN", "program": "dft", "energy_above_hull_meV_per_atom": 5, "magnetic_order": "antiferromagnetic"}, "notes_on_the_results": {"notes": ["In the calculated order, spins are opposed in half of the Co1–Co1 pairs at 2.84 Å and in half of the Co2–Co2 pairs at 2.84 Å. An element's sites are numbered as they come in the structure. The real crystal's pattern can be another.", "It isn't an altermagnet, since a translation takes one spin's atoms to the other's, which makes the two spins' bands the same at every k-point. None of the orders that were searched is one.", "The remaining notes are on the crystal's structure and ground state.", "In its magnetic order, a distortion strains the crystal by up to 1.0%, which is averaged out in the structure that is given."]}}